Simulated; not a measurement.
{"formula": "AsS2", "space_group": "P2_1", "property": "point defect", "of": {"defect": "S vacancy", "site": ["S", "2a", 0.3957, 0.8154, 0.2457]}, "method": {"name": "DD-RSH-CAM supercell at one k-point, with the atoms held where r²SCAN+rVV10 left them after a search in PBEsol, and corrected for its size", "program": "VASP 6.6.1, with our DFT code for the band gap and the permittivities, and pydefect 0.10.1 for the correction", "known_error": "Seven anion vacancies' levels were 0.2 eV from measured ones on average."}, "notes": ["The remaining notes are on the crystal's structure and ground state.", "The gap in r²SCAN+rVV10 is typically 20 to 30% too narrow, by our tests."], "caution": "Some of these results are doubtful; see the notes after them.", "values": {"host_band_gap_eV": 2.28, "stable_charges": [0], "transition_levels": []}, "structure": {"cell": {"a": 7.154, "b": 10.007, "c": 7.922, "beta": 106.16}, "sites": [["As", "2a", 0.0355, 0, 0.3759], ["As", "2a", 0.1107, 0.5092, 0.1562], ["As", "2a", 0.2676, 0.2839, 0.9375], ["As", "2a", 0.4055, 0.2906, 0.4684], ["S", "2a", 0.0509, 0.2848, 0.6594], ["S", "2a", 0.0532, 0.2877, 0.1117], ["S", "2a", 0.237, 0.9742, 0.6592], ["S", "2a", 0.2693, 0.0007, 0.2194], ["S", "2a", 0.3186, 0.5054, 0.9783], ["S", "2a", 0.3191, 0.5065, 0.4359], ["S", "2a", 0.3616, 0.7885, 0.6858], ["S", "2a", 0.3957, 0.8154, 0.2457]], "relaxed_in": "r²SCAN+rVV10", "starting_structure": "a calculated one from the Materials Project"}, "ground_state": {"method": "r²SCAN+rVV10", "program": "our DFT code", "energy_above_hull_meV_per_atom": 18, "magnetic_order": "none"}, "notes_on_the_results": {"notes": ["From another starting structure this defect rearranged the whole cell, so a lower form exists, its energies are upper limits, and its levels may be wrong.", "Charges from +2 to −2 were calculated, in a supercell of 72 atoms whose images lie 10.0 Å apart. There, at one mean-value k-point, away from Γ, VASP relaxed 16 defect structures with PBEsol, and then, with r²SCAN+rVV10, the best at each charge that the defect held. A relaxation stops, often at its first step in the second functional, once it is predicted to gain under 4 meV more in the first or 8 meV in the second, and that gain is counted. One that runs out of steps may have up to 50 meV left. The size correction (after Kumagai and Oba) uses a static permittivity of 7.4 to 13.7 by axis. Of three sites it is on the one that is lowest at a charge of 0, by 0.51 and 0.77 eV in PBEsol. Its other charges were started only there, and on another site its levels may differ. Of the eight sites that S has, only three were calculated.", "VASP then ran DD-RSH-CAM on two of the defect's structures and on the perfect cell, with the atoms held. Those are the states that were stable in r²SCAN or might become so, and the hybrid hasn't tested any other charge. The valence-band top is the perfect cell's highest level, moved by r²SCAN's step from its k-point to the true top, and the gap of 2.3 eV is DD-RSH-CAM's by our DFT code. DD-RSH-CAM's share of exact exchange falls from 100% at short range to 14% at long range, which is the inverse of the crystal's electronic permittivity, and is half way between at 0.4 Å.", "The defect is neutral at every Fermi level, with no level found in the gap. No positive state was found to be stable in the gap. No negative state was found to be stable in the gap (though the crossing (0/−2) lies only 0.05 eV inside the conduction band).", "Counting from the valence-band top, the study from r²SCAN+rVV10's energies, in HSE06's gap of 2.1 eV, has (0/−2) unsettled at 2.04 eV.", "At a charge of 0, one S atom nearby moves 1.8 Å, into the empty site (so that the vacancy is then on that atom's site), and then has 2 As at 2.29 Å.", "At a charge of 0 the vacancy has moved from the site that is named to a neighbouring one, which may be of another kind. Only the nearest neighbours are listed, so longer bonds may be left out.", "The remark that a lower form exists rests on a run at a charge of −4, beyond the charges that were calculated here. So a further charge may be stable, but that doesn't show a lower form at any of these.", "The remaining notes are on the crystal's structure and ground state.", "Only estimates put some other structures of this formula higher, so one may still be lower. They rest partly on a stored DFT result in ABINIT's r²SCAN, shifted by a fit to the scale of our DFT code's r²SCAN+rVV10, and partly on a structure that a learned potential relaxed, and DFT didn't."]}, "run_times": {"this_property": ["Our DFT code, r²SCAN DFPT permittivity and Born charges with their ground state (24 atoms, 40 k-points, 40-point k-mesh for the density and further k-points of its own for the field's response): 2.2 min on 16 vCPUs (AMD EPYC).", "Our DFT code, RPA@r²SCAN dielectric matrix at one q-point with its ground state (24 atoms, 2 k-points, 2,272 empty bands, 100 eV screening cutoff): 2.0 min on 16 vCPUs (AMD EPYC).", "Our DFT code, DD-RSH-CAM single point (24 atoms, 36 k-points): 4.0 min on 32 vCPUs (AMD EPYC).", "Our DFT code, r²SCAN single point (24 atoms, 20 k-points): 17 s on 4 vCPUs (AMD EPYC).", "Our DFT code, r²SCAN single point (24 atoms, 72 k-points): 19 s on 16 vCPUs (AMD EPYC).", "Our DFT code, r²SCAN single point with band energies, 2 runs (24 atoms): 12 s (40 k-points, bands at 4 k-points) and 29 s (20 k-points, bands at 69 k-points) on 16 vCPUs (AMD EPYC).", "Our DFT code, r²SCAN single point with band energies (24 atoms, 20 k-points, bands at 5 k-points): 25 s on 4 vCPUs (AMD EPYC).", "Our DFT code, HSE06 single point (24 atoms, 36 k-points): 2.6 min on 32 vCPUs (AMD EPYC).", "Our DFT code, r²SCAN DFPT Γ-point phonons, permittivity and Born charges with their ground state (24 atoms, 40 k-points, 40-point k-mesh for the density and further k-points of its own for the field's response): 3.9 min on 16 vCPUs (AMD EPYC).", "pydefect, finite-size charge corrections, 13 runs: 2 to 3 s each on 4 vCPUs, summing to 30 s.", "Its runs, timed or not, include those on the perfect crystal, and the semilocal search for the defect's structures."]}}